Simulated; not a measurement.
{"formula": "CaTeO3", "space_group": "P2_1", "property": "piezoelectric response", "method": {"name": "r²SCAN, from the Berry phases and stresses of strained cells, the Born charges and the vibrations at Γ, at 0 K", "program": "dft", "known_error": "In our tests of r²SCAN on three crystals like wurtzite, d₃₃ was 2 to 20% from the measured one, and a soft crystal's coefficients, or those whose electrons' and atoms' parts largely cancel, can be much further off."}, "notes": ["The coefficients are the independent ones of one domain, in Voigt's notation, with x along a and y in the plane of a and b. e is for a held strain, and d for a free crystal. Both change sign in the inverted crystal.", "The values leave out spin–orbit coupling.", "The remaining notes are on the crystal's structure and ground state.", "A real form can lie above another if it is made at high pressure or temperature. DFT can also misrank two forms, as r²SCAN puts rutile above anatase, and hcp Co above bcc.", "The gap in r²SCAN is typically 20 to 30% too narrow, by our tests."], "caution": "The crystal's structure or ground state is in some doubt; see the notes after the results.", "structure": {"cell": {"a": 8.517, "b": 5.684, "c": 11.34, "beta": 110.09}, "sites": [["Ca", "2a", 0.0021, 0, 0.132], ["Ca", "2a", 0.0216, 0.9279, 0.6171], ["Ca", "2a", 0.297, 0.9829, 0.9474], ["Te", "2a", 0.2542, 0.4926, 0.1704], ["Te", "2a", 0.3069, 0.9059, 0.4728], ["Te", "2a", 0.3304, 0.4217, 0.7529], ["O", "2a", 0.0749, 0.395, 0.217], ["O", "2a", 0.1527, 0.2334, 0.7575], ["O", "2a", 0.1531, 0.726, 0.0513], ["O", "2a", 0.1719, 0.1454, 0.4952], ["O", "2a", 0.1821, 0.6733, 0.5157], ["O", "2a", 0.2061, 0.2572, 0.0474], ["O", "2a", 0.2372, 0.6952, 0.7944], ["O", "2a", 0.2397, 0.8764, 0.2997], ["O", "2a", 0.4701, 0.3127, 0.9104]], "relaxed_in": "r²SCAN", "starting_structure": "a calculated one from the Materials Project"}, "values": {"largest_longitudinal_e_C_per_m2": 0.15, "largest_longitudinal_d_pC_per_N": 5.0, "largest_shear_d_pC_per_N": 10.2, "size_of_hydrostatic_d_pC_per_N": 0.1, "largest_longitudinal_g_mV_m_per_N": 60.5, "largest_thickness_coupling_k2_percent": 0.6, "largest_shear_thickness_coupling_k2_percent": 2.1, "largest_clamped_film_e31f_C_per_m2": 0.26, "largest_harvesting_figure_GPa": 0.83, "e_C_per_m2": {"e14": 0.0, "e16": -0.15, "e21": -0.06, "e22": 0.15, "e23": 0.09, "e25": 0.05, "e34": -0.09, "e36": 0.08}, "d_pC_per_N": {"d14": -0.8, "d16": -9.7, "d21": -3.5, "d22": 1.7, "d23": 1.6, "d25": 2.1, "d34": -3.7, "d36": 4.5}, "elastic_constants_GPa": {"C11": 29.6, "C12": 15.5, "C13": 15.6, "C22": 97.7, "C23": 17.5, "C33": 81.2, "C44": 22.7, "C55": 18.6, "C66": 16.0, "C15": -3.9, "C25": 5.4, "C35": -9.9, "C46": -2.1}}, "ground_state": {"method": "r²SCAN", "program": "dft", "energy_above_hull_meV_per_atom": 16, "magnetic_order": "none"}, "notes_on_the_results": {"notes": ["The longitudinal e is largest in size along b, at +0.15 C/m². Of that, −0.20 comes from the electrons with the atoms held, and +0.35 from the atoms' shifts.", "A plate's most nearly longitudinal thickness vibration has a coupling k² of up to 0.6%, with the plate's normal along (x, y, z) = (0.94, 0.35, −0.04). Along it, the static permittivity with the cell held is 8.7, and the stiffness against stretching is 35 GPa. A shear thickness vibration's k² is up to 2.1%, with the normal along (x, y, z) = (−0.97, 0.00, 0.22). Its motion is along (x, y, z) = (0.00, 1.00, 0.00), with an e of 0.17 C/m² in size and a stiffness at zero field of 17.3 GPa. The static permittivity along that normal is 8.7.", "In a film that its substrate holds in the plane, the transverse coefficient e₃₁,f, which is the charge on its faces for a stretch in the plane, is up to 0.26 C/m² in size, with the film's normal along (x, y, z) = (−0.85, 0.39, 0.37). With that normal, e₃₁,f is +0.26 C/m² for a stretch along (x, y, z) = (0.42, 0.91, 0.01), against +0.07 for one across that. Of the +0.26, −0.08 comes from the electrons with the atoms held, and +0.34 from the atoms' shifts, to which the vibration at 714 cm⁻¹ (89% O and 10% Te, by kinetic energy) gives +0.20. The harvesting figure e₃₁,f²/ε is up to 0.83 GPa, with the normal along (x, y, z) = (−0.87, 0.38, 0.32), where the film's relative permittivity is 9.2.", "In size, the largest longitudinal d is 5.0 pC/N, along (x, y, z) = (−0.81, 0.54, 0.20). The largest voltage coefficient g of a plate with electrodes on its faces, which is d over the free crystal's permittivity, both along its normal, is 60.5 mV m/N, along (x, y, z) = (−0.84, 0.52, 0.15). The largest shear coefficient of any cut is 10.2 pC/N in size, with the field along (x, y, z) = (−0.96, 0.00, 0.27), and the shear in a plane that contains the field. The hydrostatic coefficient, which is the polarisation that an equal pressure on all sides gives, is 0.1 pC/N in size. For a field along the polar axis, in whichever sense gives the larger result, the least of the three principal strain coefficients is −1.8 pC/N.", "The remaining notes are on the crystal's structure and ground state.", "The crystal lies 16 meV per atom above another structure of this formula, in space group P4_3."]}, "run_times": {"this_property": ["r²SCAN DFPT Γ-point phonons, permittivity and Born charges with their ground state (30 atoms, 24 k-points, further k-points of its own for the field's response): 2.1 min on 16 vCPUs (AMD EPYC).", "r²SCAN single point with Berry-phase polarisation, 9 runs (30 atoms, 45 k-points): 2.7 to 9.2 min each on 4 vCPUs (Intel Xeon), summing to 45 min.", "Together these used 3.5 vCPU-hours."]}}